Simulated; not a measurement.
{"formula": "Ta9VO25", "space_group": "I-4", "property": "Seebeck coefficient against doping and temperature", "of": {"carriers": "holes"}, "method": {"name": "Boltzmann equation at a constant relaxation time, on HSE06's bands with spin–orbit coupling, as our own script fitted them to its levels and r²SCAN's", "program": "The DFT code and BoltzTraP2 26.3.1", "known_error": "In our only tests with gaps over 1 eV in r²SCAN, on three oxides and TiCoSb, whose gaps reach 2.2 eV, it fell short of all 14 measured coefficients, typically by a third. Our checks add no k-points between the lines that a note describes, so a value can occasionally be off by several times what they show, above all where many bands cross near an edge, as in a supercell."}, "notes": ["Each mass is that of one parabolic band with as many holes and the same conductivity or Seebeck coefficient.", "The values without an axis are for grains of all orientations side by side.", "While one sign of carrier conducts, the coefficient depends on how the relaxation time changes with energy, and not on its length. The second set of values has scattering in proportion to the density of states, which in doped crystals missed measurements by more, nearly always falling short, and sometimes had the wrong sign.", "Doping only moves the Fermi level in the static crystal's bands, which is crude at 10²¹ per cm³. Phonon drag and polarons are left out, and whether the crystal can be so doped or so heated isn't calculated.", "The remaining notes are on the crystal's structure and ground state.", "In our tests on thirteen oxides of pentavalent V, the gap in r²SCAN was from 13% narrower than the measured one to 30% wider, and more often wider."], "caution": "Some of these results are doubtful; see the notes after them.", "values": {"net_doping_per_cm3": [1e+18, 1e+19, 1e+20, 1e+21], "seebeck_coefficient_microvolt_per_K": {"300 K": [682, 484, 288, 115], "600 K": [784, 586, 389, 203], "900 K": [831, 633, 435, 241]}, "seebeck_coefficient_with_scattering_by_density_of_states_microvolt_per_K": {"300 K": [650, 452, 258, 105], "600 K": [780, 581, 385, 206], "900 K": [821, 622, 424, 230]}, "seebeck_coefficient_by_axis_microvolt_per_K": {"a": {"300 K": [676, 478, 282, 108], "600 K": [770, 572, 374, 187], "900 K": [814, 616, 418, 223]}, "c": {"300 K": [693, 494, 298, 126], "600 K": [804, 606, 409, 224], "900 K": [852, 654, 456, 261]}}, "conductivity_over_relaxation_time_1e18_per_ohm_m_s": {"300 K": [0.0037, 0.036, 0.35, 2.4], "600 K": [0.0023, 0.023, 0.23, 2.0], "900 K": [0.002, 0.02, 0.2, 1.9]}, "conductivity_over_relaxation_time_by_axis_1e18_per_ohm_m_s": {"a": {"300 K": [0.0035, 0.035, 0.33, 2.2], "600 K": [0.002, 0.02, 0.2, 1.7], "900 K": [0.0016, 0.016, 0.16, 1.5]}, "c": {"300 K": [0.004, 0.04, 0.39, 2.8], "600 K": [0.0029, 0.029, 0.28, 2.6], "900 K": [0.0028, 0.028, 0.28, 2.7]}}, "fermi_level_below_the_valence_band_top_eV": {"300 K": [-0.15, -0.09, -0.03, 0.04], "600 K": [-0.37, -0.25, -0.13, 0.01], "900 K": [-0.59, -0.41, -0.23, -0.04]}, "conductivity_mass_in_electron_masses": {"300 K": [7.7, 7.7, 8.1, 12], "600 K": [12, 12, 12, 14], "900 K": [14, 14, 14, 15]}, "seebeck_mass_in_electron_masses": {"300 K": [4.3, 4.3, 4.3, 4.3], "600 K": [4.8, 4.8, 4.8, 4.9], "900 K": [4.6, 4.6, 4.6, 4.5]}, "highest_power_factor_over_relaxation_time_1e10_W_per_m_K2_s": {"300 K": 3.8, "600 K": 8.4, "900 K": 11}, "doping_at_that_power_factor_per_cm3": {"300 K": 4e+20, "600 K": 1e+21, "900 K": 1e+21}, "seebeck_coefficient_at_that_power_factor_microvolt_per_K": {"300 K": 182, "600 K": 203, "900 K": 241}, "gap_of_these_bands_eV": 4.06}, "structure": {"cell": {"a": 15.734, "c": 3.828}, "sites": [["Ta", "2a", 0, 0, 0], ["Ta", "8g", 0.1033, 0.2201, 0.9984], ["Ta", "8g", 0.1184, 0.6764, 0.997], ["V", "2c", 0, 0.5, 0.25], ["O", "2b", 0, 0, 0.5], ["O", "8g", 0.0114, 0.7211, 0.9954], ["O", "8g", 0.052, 0.1157, 0], ["O", "8g", 0.0563, 0.4275, 0.4885], ["O", "8g", 0.1128, 0.2524, 0.4975], ["O", "8g", 0.1475, 0.6585, 0.5024], ["O", "8g", 0.1767, 0.7833, 0.0066]], "relaxed_in": "r²SCAN", "starting_structure": "a calculated one from the Materials Project"}, "ground_state": {"method": "r²SCAN", "program": "dft", "energy_above_hull_meV_per_atom": 0, "magnetic_order": "none"}, "notes_on_the_results": {"notes": ["The holes are so heavy that they may hop rather than move in bands, which the calculation assumes.", "The bands are r²SCAN's, corrected by a fit to HSE06's own levels at 38 k-points. Near the edges the fit misses a point that is left out of it by about 4 meV, on average.", "The bands have a gap of 4.06 eV.", "Within 0.3 eV of their top, the valence bands have maxima at the zone-boundary point k = (0.5, 0.5, 0.5) (2 valleys), at the zone-boundary point k = (0.5, 0, 0.5) (one valley, 0.09 eV lower), at a point near k = (0.01, 0, 0.49) (2 valleys, 0.11 eV lower) and at the zone-boundary point k = (0.5, 0.5, 0.5) (one valley, 0.29 eV lower). Here k is in the reciprocal axes of the conventional cell. Valleys with a barrier of under 15 meV between them count as one. Where two bands cross, the interpolation can make the crossing look like a valley.", "The sums count the calculated bands' states within 1.2 eV of the band edges, with BoltzTraP2's limit on the Fermi function's argument (fd._FD_XMAX) set to 60. For the second set, our script finds the mean squared velocity at each energy in bins of 0.005 meV, on up to eight randomly shifted k-meshes.", "BoltzTraP2 interpolated the bands from 347 k-points that symmetry leaves distinct, and misses further points near the edges by about 1 meV. The crystal's lattice planes lie up to 11.1 Å apart, so each k-point near a band edge was put on a line of 16 across the zone, at right angles to those planes. As a check, the sums were repeated with lines of half as many, with other random shifts. That changes the given tables of Seebeck coefficients and conductivities by 1% or less, with a coefficient's size taken as at least 86 μV/K and at most 500.", "The highest power factor is sought among the dopings of 10¹⁷ to 10²¹ per cm³ that give the coefficient the carriers' own sign, and leave the Fermi level within 0.5 eV of the gap. At 600 and 900 K it is still rising at one of those limits."]}, "run_times": {"this_property": ["r²SCAN+SOC single point with band energies, 11 runs (35 atoms, 24 k-points): from 43 s (bands at 8 k-points) to 6.1 min (bands at 49 k-points) on 16 vCPUs, summing to 26 min.", "Gaussian-process model of a hybrid's correction to the bands, 3 runs: 1 to 2 s each on 4 vCPUs (Intel Xeon), summing to 4 s.", "HSE06+SOC single point with band energies, 5 runs (35 atoms, 24 k-points, bands at 6 k-points, light settings): 15 to 18 min each on 16 vCPUs (AMD EPYC), summing to 82 min.", "BoltzTraP2, band interpolation and Boltzmann transport, 2 runs (35 atoms, 52 bands): 42 s (143 irreducible k-points) and 55 s (347 irreducible k-points) on 4 vCPUs (AMD EPYC).", "BoltzTraP2, band interpolation and search for valleys (35 atoms, 52 bands, 59 irreducible k-points): 5 s on 4 vCPUs (AMD EPYC).", "Together these used 29 vCPU-hours."]}}